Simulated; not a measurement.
{"formula": "HfTa2Ga2", "space_group": "P4/mbm", "property": "optical response and colour of a metal", "method": {"name": "r²SCAN", "program": "dft", "known_error": "In our tests on 21 metals, its reflectance near 633 nm missed the measured one by 4 percentage points in the median, but by 19 to 28 in copper, TiN and AuAl₂, and in an earlier test by 38 in VN."}, "notes": ["The spectrum is that of independent particles, without local fields or spin–orbit coupling. The free electrons' damping isn't calculated, but taken as 0.1 eV. The transitions between bands are smeared by 0.1 eV, and their lifetimes, which would smooth peaks and dips, are left out.", "A reflectance is a flat surface's at normal incidence, and the colour is that of its mirror reflection in daylight. They and ε are means over polarisations. The film is free-standing and has that mean ε, and the sunlight is AM1.5G. The sphere is far smaller than the wavelength, and a value for a range is a mean over photon energy.", "The lowest plasmon is taken as the first energy at which ε₁ rises through zero with an ε₂ under 2, or under 5 if that zero is sharp. The strongest peak of energy loss can lie far higher. Over 8 eV ε₁ often grazes zero, so the plasmon can be many eV wide, and another zero could have counted. Its energy hasn't been tested against measurement."], "structure": {"cell": {"a": 7.029, "c": 3.48}, "sites": [["Hf", "2a", 0, 0, 0], ["Ta", "4h", 0.174, 0.674, 0.5], ["Ga", "4g", 0.3754, 0.8754, 0]], "relaxed_in": "r²SCAN", "starting_structure": "a calculated one from the Alexandria database"}, "values": {"unscreened_plasma_energy_of_free_electrons_eV": 4.32, "least_unscreened_plasma_energy_over_polarisations_eV": 3.25, "polarisation_of_plasmon_and_onset": "along c", "lowest_plasmon_eV": 19.28, "interband_onset_eV": null, "reflectance_percent": {"450 nm": 44, "550 nm": 43, "633 nm": 46, "650 nm": 46}, "permittivity_at_633_nm": {"ε1": 4.0, "ε2": 15}, "interband_ε2": {"0.5 eV": 32, "0.75 eV": 26, "1 eV": 22, "1.25 eV": 21, "1.5 eV": 20, "2 eV": 15, "3 eV": 14, "5 eV": 11}, "colour_CIELAB": {"L*": 72, "a*": 1, "b*": 0, "C*": 1}, "sunlight_absorbed_by_an_opaque_piece_percent": 48, "daylight_through_a_10_nm_film_percent": 30, "width_of_hyperbolic_range_eV": 0.0, "absorption_of_a_small_sphere_in_water_um2_per_um3": {"400 to 700 nm": 13, "700 to 1350 nm": 6.7}, "mean_interband_ε2_from_800_to_2500_nm": 23}, "ground_state": {"method": "r²SCAN", "program": "dft", "energy_above_hull_meV_per_atom": 70, "magnetic_order": "none"}, "notes_on_the_results": {"notes": ["The free electrons' plasma energy is 4.32 eV (3.2 across c and 5.9 along c). The plasmon is given for light polarised along c, where the crystal conducts best. That polarisation's ε₁ first rises through zero at 1.51 eV, but with an ε₂ of 15 that is too damped to count as a plasmon. The lowest zero that is sharp, or has little loss, is the plasmon at 19.28 eV.", "Up to 8 eV, the mean ε₂ of the transitions between bands has a local peak of 10 at 7.4 eV. For light polarised along c, the ε₂ of the transitions between bands is already over 1 at 0.3 eV, the lowest energy that is looked at, so no onset is given. A clear window, in which it stays under 1 just above the plasmon, is looked for only where the plasmon lies under 5 eV.", "The absorption of a small sphere of it in water has no strong, clear peak between 0.5 and 5 eV, but rises to 39 μm² per μm³ by 5 eV. The sphere's plasmon needs ε₁ near −3.5 and a small ε₂.", "From 0.65 eV to 1.50 eV, ε₁ is negative for one polarisation and positive for another, and that is the widest of several such stretches. But to count as hyperbolic it has to be larger in size than ε₂ in both, and no such range is 0.05 eV wide. Within that stretch it comes nearest at 1.21 eV, where ε is 6.7 + 26i across c and −6.1 + 14i along c."]}, "run_times": {"this_property": ["r²SCAN single point with independent-particle optics (10 atoms, 350 k-points, 175-point k-mesh for the optics, 162 bands, k·p interpolation between the k-points): 1.9 min on 4 vCPUs (Intel Xeon)."]}}